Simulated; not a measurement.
{"material": "ZrNi₂Ga on AlAs(110)", "family": "metallic compounds on III–V and II–VI semiconductors", "design": {"semiconductor": "AlAs", "face": "(110)", "contact": "ZrNi2Ga"}, "name": "ZrNi₂Ga on AlAs(110)", "semiconductor": "AlAs", "semiconductor_face": "(110)", "contact": "ZrNi2Ga", "contact_structure": "relaxed from COD 1522464", "contact_space_group": "Fm-3m", "spin": "none, so any magnetic order is left out", "terminating_element": null, "segregated_element": null, "method": "Periodic cells of alternating semiconductor and contact, each with two interfaces and its own orientation of the contact, which takes the strain. The learned potential PET-MAD chose each cell's endings and arrangement. Our DFT code then relaxed all but the semiconductor's middle in r²SCAN (PAW, 480 eV). A barrier joins r²SCAN's Fermi level to the bulk's HSE06 band edges through the electrostatic potential in that middle, with spin–orbit coupling in the valence edge. It and the interface energy are means of the cell's two interfaces. The interface energy is against the bulk semiconductor and the strained contact, whose strain energy is the learned potential's, at the chemical potentials given, which are in the middle of any range that is left free, and against the pure element for any added atoms. That with no reservoir has each cell at the potentials that favour it least, of those that the two crystals allow. A relaxation has settled once its forces are under 0.12 eV/Å and the next step promises under 0.03 eV, or once they are under 0.35 eV/Å and two steps have gained under 0.03 eV.", "check_against_measurements": {"summary": "This method failed its comparison with measurements on such contacts. Against 47 published barriers of cleanly laid contacts on III–V crystals, nearly all pure metals and two on an antimony-covered face, it was 0.30 eV off (root mean square), and 0.19 eV too low on average. The difference between two contacts on one crystal was 0.22 eV off, which is worse than the 0.17 eV of predicting none, though the difference between two semiconductors under one metal did beat that. These compounds, the ordered alloys and interface energies are unchecked. So these values are this method's, and aren't known to be a real contact's.", "properties": {}}, "notes": ["arsenic's chemical potential is against its layers as r²SCAN relaxed them, which lie much further apart than in grey arsenic", "every interface is clean and at 0 K; the search lets the outer 3 to 4 Å of each crystal mix, which for a reactive metal can take up most or all of the contact, as that may be only 11 Å thick", "the search is short and can miss the lowest arrangement, and the barriers have no image lowering or band bending", "the k-mesh is shifted to leave out the zone's centre, so states at a band's very edge aren't sampled; a negative barrier means that the Fermi level lies in the band, and its size is rough", "VASP supplied the band edges' small steps from the k-mesh to the true extrema, and the spin–orbit shift"], "caution": "Some of these results are doubtful; see the notes after them.", "electron_barrier_eV": 0.86, "hole_barrier_eV": 1.14, "hse06_band_gap_eV": 1.99, "interface_energy_J_per_m2": 0.49, "interface_energy_with_no_reservoir_J_per_m2": 1.09, "values_are": "means over the cells", "cells_without_a_result": 0, "barrier_standard_error_eV": 0.08, "barrier_standard_error_is": "from the 0.14 eV by which such a contact's cells usually scatter", "chemical_potentials_against_the_elements_eV": {"Al": -0.63, "As": -0.63, "Zr": -0.72, "Ni": -0.36, "Ga": -0.72}, "cells": [{"contact_face": "(100)", "contact_strains_percent": [-0.7, -6.4], "area_angstrom2": 68.4, "formula": "Al36As39Ga17Ni32Zr20", "electron_barrier_eV": 0.79, "hole_barrier_eV": 1.21, "interface_energy_J_per_m2": 0.6, "rough_electron_barriers_at_the_semiconductors_upper_and_lower_faces_from_the_field_in_its_middle_eV": [0.92, 0.66], "k_mesh": [6, 2, 1], "largest_force_eV_per_angstrom": 0.068, "relaxation_settled": true, "thickest_mixed_layer_angstrom": 0.8, "contact_atoms": 69, "contact_atoms_over_3.6_angstrom_from_the_semiconductors": 44, "structure_from_the_learned_potential": {"lattice_angstrom": [[0.0, 5.676, 0.0], [-12.041, 0.0, 0.0], [0.105, -0.578, 39.619]], "species": ["Ga", "Zr", "Zr", "Ga", "Zr", "Ga", "Ga", "Zr", "Ni", "Ni", "Ni", "Ni", "Ni", "Ni", "Ni", "Ni", "As", "Ga", "As", "Al", "Zr", "Zr", "Zr", "Zr", "As", "As", "As", "Al", "Al", "As", "Al", "Al", "Al", "As", "Al", "As", "As", "Al", "As", "Al", "As", "Al", "As", "Al", "As", "Al", "As", "Al", "As", "Al", "As", "Al", "As", "Al", "As", "Al", "As", "Al", "As", "Al", "As", "Al", "As", "Al", "As", "Al", "As", "Al", "As", "Al", "As", "Al", "As", "Al", "As", "Al", "As", "Al", "As", "As", "As", "As", "Al", "Al", "Al", "Al", "Al", "Al", "As", "As", "As", "As", "As", "Al", "Al", "As", "Zr", "Zr", "Ga", "Zr", "Zr", "Ga", "Ga", "Ga", "Ni", "Ni", "Ni", "Ni", "Ni", "Ni", "Ni", "Ni", "Zr", "Zr", "Zr", "Ga", "Ga", "Ga", "Ga", "Zr", "Ni", "Ni", "Ni", "Ni", "Ni", "Ni", "Ni", "Ni", "Zr", "Zr", "Zr", "Zr", "Ga", "Ga", "Ga", "Ga", "Ni", "Ni", "Ni", "Ni", "Ni", "Ni", "Ni", "Ni"], "cartesian_positions_angstrom": [[-0.201, 2.78, -16.037], [-9.262, 2.816, -16.116], [-0.28, 5.598, -15.949], [-9.261, 5.643, -15.895], [-5.944, 5.654, -15.749], [-6.154, 2.817, -15.813], [-3.138, 5.651, -16.059], [-3.187, 2.819, -15.642], [-7.747, 1.37, -14.451], [-7.737, 4.266, -14.44], [-10.757, 1.42, -14.422], [-10.776, 4.157, -14.379], [-1.234, 1.548, -14.091], [-1.261, 3.911, -13.988], [-4.99, 1.573, -13.845], [-5.017, 4.032, -13.866], [-9.237, 2.831, -13.111], [-6.499, 5.647, -12.816], [-12.076, 5.512, -12.797], [-3.003, 2.726, -12.725], [-3.02, 5.613, -13.151], [-9.306, 5.672, -12.595], [-6.669, 2.76, -12.239], [-11.825, 2.607, -12.169], [-4.529, 4.168, -11.429], [-1.957, 1.526, -10.263], [-10.113, 1.36, -10.167], [-0.025, 5.586, -10.121], [-7.844, 5.602, -10.132], [-6.09, 1.566, -9.849], [-4.061, 0.26, -9.828], [-10.0, 2.758, -8.089], [-2.013, 2.797, -8.073], [-12.041, 4.179, -8.09], [-6.03, 2.95, -7.904], [-8.066, 4.273, -8.053], [-3.963, 4.292, -8.001], [0.0, 0.0, -6.021], [-2.007, 1.419, -6.021], [-8.028, 0.0, -6.021], [-10.034, 1.419, -6.021], [-4.014, 0.0, -6.021], [-6.021, 1.419, -6.021], [-10.034, 2.838, -4.014], [0.0, 4.257, -4.014], [-6.021, 2.838, -4.014], [-8.028, 4.257, -4.014], [-2.007, 2.838, -4.014], [-4.014, 4.257, -4.014], [-8.028, 0.0, -2.007], [-10.034, 1.419, -2.007], [-4.014, 0.0, -2.007], [-6.021, 1.419, -2.007], [0.0, 0.0, -2.007], [-2.007, 1.419, -2.007], [-6.021, 2.838, 0.0], [-8.028, 4.257, 0.0], [-2.007, 2.838, 0.0], [-4.014, 4.257, 0.0], [-10.034, 2.838, 0.0], [-12.041, 4.257, 0.0], [-4.014, 0.0, 2.007], [-6.021, 1.419, 2.007], [0.0, 0.0, 2.007], [-2.007, 1.419, 2.007], [-8.028, 0.0, 2.007], [-10.034, 1.419, 2.007], [-2.007, 2.838, 4.014], [-4.014, 4.257, 4.014], [-10.034, 2.838, 4.014], [0.0, 4.257, 4.014], [-6.021, 2.838, 4.014], [-8.028, 4.257, 4.014], [0.0, 0.0, 6.021], [-2.007, 1.419, 6.021], [-8.028, 0.0, 6.021], [-10.034, 1.419, 6.021], [-4.014, 0.0, 6.021], [-6.021, 1.419, 6.021], [-4.03, 4.24, 7.998], [-8.015, 4.237, 8.005], [-12.044, 4.252, 8.053], [-2.016, 2.842, 8.016], [-10.031, 2.844, 8.016], [-6.022, 2.802, 8.081], [-4.124, 5.714, 9.938], [-7.913, 5.703, 9.947], [-12.052, 5.7, 10.032], [-2.046, 1.391, 10.014], [-9.995, 1.384, 10.016], [-6.025, 1.532, 10.212], [-4.212, 4.285, 11.884], [-7.872, 4.293, 11.948], [-2.202, 2.87, 11.951], [-9.902, 2.793, 12.009], [0.011, 4.242, 12.085], [-6.061, 2.448, 12.981], [-12.156, 2.266, 14.103], [-6.275, 5.135, 14.04], [-3.318, 4.883, 14.338], [-9.207, 5.182, 14.174], [-2.949, 2.067, 14.278], [-9.325, 2.253, 14.417], [-12.215, 5.08, 14.522], [-7.243, 1.317, 15.145], [-5.233, 3.297, 15.262], [-4.849, 0.972, 15.294], [-7.704, 3.69, 15.61], [-1.557, 0.811, 15.888], [-1.523, 3.597, 15.875], [-10.788, 0.804, 15.868], [-10.74, 3.641, 15.881], [-6.117, 5.134, 17.064], [-9.039, 2.144, 17.286], [-3.396, 2.269, 17.115], [-3.177, 5.092, 17.319], [-9.134, 5.009, 17.294], [-12.132, 2.215, 17.41], [-6.202, 2.265, 17.392], [-0.134, 5.052, 17.557], [-4.738, 3.743, 18.895], [-1.878, 0.937, 18.733], [-10.436, 3.629, 18.936], [-7.584, 0.703, 18.886], [-7.59, 3.743, 18.859], [-4.725, 0.78, 18.933], [-1.856, 3.538, 18.772], [-10.445, 0.741, 18.969], [-9.012, 5.034, 20.664], [-6.196, 2.248, 20.534], [-3.094, 5.084, 20.475], [-12.221, 2.194, 20.351], [-6.057, 5.081, 20.601], [-3.204, 2.239, 20.43], [-12.176, 5.039, 20.49], [-9.112, 2.198, 20.515], [-4.518, 0.915, 22.116], [-1.682, 3.544, 22.062], [-10.775, 0.771, 22.029], [-7.388, 3.75, 22.343], [-7.41, 0.728, 22.31], [-4.529, 3.581, 22.083], [-1.671, 0.892, 22.091], [-10.79, 3.616, 21.983]]}, "structure_relaxed_in_r2scan": {"lattice_angstrom": [[0.0, 5.676, 0.0], [-12.041, 0.0, 0.0], [-0.076, -0.485, 39.637]], "species": ["Ga", "Zr", "Zr", "Ga", "Zr", "Ga", "Ga", "Zr", "Ni", "Ni", "Ni", "Ni", "Ni", "Ni", "Ni", "Ni", "As", "Ga", "As", "Al", "Zr", "Zr", "Zr", "Zr", "As", "As", "As", "Al", "Al", "As", "Al", "Al", "Al", "As", "Al", "As", "As", "Al", "As", "Al", "As", "Al", "As", "Al", "As", "Al", "As", "Al", "As", "Al", "As", "Al", "As", "Al", "As", "Al", "As", "Al", "As", "Al", "As", "Al", "As", "Al", "As", "Al", "As", "Al", "As", "Al", "As", "Al", "As", "Al", "As", "Al", "As", "Al", "As", "As", "As", "As", "Al", "Al", "Al", "Al", "Al", "Al", "As", "As", "As", "As", "As", "Al", "Al", "As", "Zr", "Zr", "Ga", "Zr", "Zr", "Ga", "Ga", "Ga", "Ni", "Ni", "Ni", "Ni", "Ni", "Ni", "Ni", "Ni", "Zr", "Zr", "Zr", "Ga", "Ga", "Ga", "Ga", "Zr", "Ni", "Ni", "Ni", "Ni", "Ni", "Ni", "Ni", "Ni", "Zr", "Zr", "Zr", "Zr", "Ga", "Ga", "Ga", "Ga", "Ni", "Ni", "Ni", "Ni", "Ni", "Ni", "Ni", "Ni"], "cartesian_positions_angstrom": [[-0.027, 2.75, -16.06], [-9.084, 2.785, -16.144], [-0.011, 5.573, -16.009], [-9.088, 5.612, -15.994], [-5.79, 5.623, -15.746], [-5.957, 2.78, -15.739], [-2.91, 5.574, -15.752], [-2.99, 2.731, -15.646], [-7.641, 1.311, -14.468], [-7.64, 4.256, -14.44], [-10.532, 1.41, -14.453], [-10.574, 4.148, -14.389], [-1.072, 1.49, -14.152], [-1.156, 3.984, -14.119], [-4.678, 1.473, -13.873], [-4.669, 4.085, -13.884], [-9.039, 2.829, -13.042], [-6.322, 5.584, -12.842], [-11.904, 5.454, -12.788], [-2.796, 2.79, -12.772], [-2.709, 5.695, -12.748], [-9.178, 5.66, -12.617], [-6.364, 2.704, -12.405], [-11.669, 2.596, -12.28], [-4.334, 4.098, -11.387], [-1.918, 1.508, -10.266], [-10.109, 1.36, -10.149], [-0.002, 5.558, -10.094], [-7.853, 5.626, -10.073], [-6.094, 1.588, -9.884], [-4.074, 0.274, -9.823], [-10.018, 2.747, -8.096], [-2.008, 2.8, -8.078], [-12.04, 4.177, -8.056], [-6.04, 2.952, -7.924], [-8.084, 4.269, -8.033], [-3.97, 4.294, -7.999], [0.0, 0.0, -6.021], [-2.007, 1.419, -6.021], [-8.028, 0.0, -6.021], [-10.034, 1.419, -6.021], [-4.014, 0.0, -6.021], [-6.021, 1.419, -6.021], [-10.034, 2.838, -4.014], [0.0, 4.257, -4.014], [-6.021, 2.838, -4.014], [-8.028, 4.257, -4.014], [-2.007, 2.838, -4.014], [-4.014, 4.257, -4.014], [-8.028, 0.0, -2.007], [-10.034, 1.419, -2.007], [-4.014, 0.0, -2.007], [-6.021, 1.419, -2.007], [0.0, 0.0, -2.007], [-2.007, 1.419, -2.007], [-6.021, 2.838, 0.0], [-8.028, 4.257, 0.0], [-2.007, 2.838, 0.0], [-4.014, 4.257, 0.0], [-10.034, 2.838, 0.0], [-12.041, 4.257, 0.0], [-4.014, 0.0, 2.007], [-6.021, 1.419, 2.007], [0.0, 0.0, 2.007], [-2.007, 1.419, 2.007], [-8.028, 0.0, 2.007], [-10.034, 1.419, 2.007], [-2.007, 2.838, 4.014], [-4.014, 4.257, 4.014], [-10.034, 2.838, 4.014], [0.0, 4.257, 4.014], [-6.021, 2.838, 4.014], [-8.028, 4.257, 4.014], [0.0, 0.0, 6.021], [-2.007, 1.419, 6.021], [-8.028, 0.0, 6.021], [-10.034, 1.419, 6.021], [-4.014, 0.0, 6.021], [-6.021, 1.419, 6.021], [-4.03, 4.247, 7.999], [-8.009, 4.245, 8.004], [-12.038, 4.246, 8.033], [-2.019, 2.843, 8.023], [-10.021, 2.848, 8.017], [-6.017, 2.796, 8.107], [-4.122, 5.702, 9.972], [-7.905, 5.728, 9.948], [-12.037, 5.69, 10.011], [-2.034, 1.363, 9.988], [-9.994, 1.384, 9.995], [-6.014, 1.544, 10.247], [-4.183, 4.21, 11.872], [-7.871, 4.297, 11.92], [-2.187, 2.84, 11.92], [-9.879, 2.813, 11.972], [0.022, 4.25, 12.052], [-6.121, 2.444, 13.102], [-12.15, 2.297, 14.064], [-6.341, 5.171, 14.03], [-3.3, 5.029, 14.272], [-9.293, 5.155, 14.11], [-2.976, 2.169, 14.281], [-9.306, 2.263, 14.37], [-12.24, 5.132, 14.484], [-7.45, 1.152, 15.326], [-5.086, 3.474, 15.243], [-4.983, 1.109, 15.144], [-7.661, 3.674, 15.561], [-1.546, 0.892, 15.856], [-1.522, 3.619, 15.848], [-10.758, 0.84, 15.838], [-10.746, 3.7, 15.846], [-6.119, 5.169, 17.038], [-9.104, 2.243, 17.318], [-3.45, 2.278, 17.08], [-3.217, 5.106, 17.214], [-9.105, 5.088, 17.263], [-12.135, 2.25, 17.418], [-6.247, 2.304, 17.276], [-0.129, 5.088, 17.523], [-4.798, 3.768, 18.886], [-1.931, 0.96, 18.686], [-10.474, 3.727, 19.007], [-7.543, 0.778, 18.867], [-7.549, 3.786, 18.84], [-4.786, 0.808, 18.901], [-1.915, 3.563, 18.691], [-10.47, 0.773, 19.005], [-8.97, 5.091, 20.658], [-6.146, 2.296, 20.586], [-3.121, 5.104, 20.458], [-12.308, 2.252, 20.345], [-6.044, 5.128, 20.636], [-3.212, 2.27, 20.417], [-12.217, 5.095, 20.462], [-9.076, 2.258, 20.508], [-4.469, 0.922, 22.141], [-1.732, 3.621, 22.129], [-10.785, 0.879, 21.947], [-7.352, 3.799, 22.359], [-7.367, 0.775, 22.334], [-4.468, 3.634, 22.158], [-1.721, 0.89, 22.134], [-10.795, 3.637, 21.915]]}}, {"contact_face": "(100)", "contact_strains_percent": [4.7, -1.3], "area_angstrom2": 113.9, "formula": "Al63As66Ga30Ni59Zr30", "electron_barrier_eV": 0.91, "hole_barrier_eV": 1.08, "interface_energy_J_per_m2": 0.87, "k_mesh": [4, 2, 1], "largest_force_eV_per_angstrom": 0.053, "relaxation_settled": true, "thickest_mixed_layer_angstrom": 0.0, "contact_atoms": 119, "contact_atoms_over_3.6_angstrom_from_the_semiconductors": 82, "structure_from_the_learned_potential": {"lattice_angstrom": [[-8.028, 5.676, 0.0], [-4.014, -11.353, 0.0], [-2.482, 5.864, 41.029]], "species": ["Ni", "Ni", "Ni", "Ni", "Ni", "Ni", "Ni", "Ni", "Ni", "Ni", "Ni", "Ni", "Ga", "Ga", "Ga", "Ga", "Ga", "Ga", "Zr", "Zr", "Zr", "Zr", "Zr", "Zr", "Ni", "Ni", "Ni", "Ni", "Ni", "Ni", "Ni", "Ni", "Ni", "Ni", "As", "Al", "Al", "As", "Al", "As", "Al", "Al", "As", "As", "As", "Al", "As", "Al", "As", "As", "Al", "As", "Al", "Al", "Al", "Al", "Al", "Al", "Al", "As", "As", "As", "As", "As", "Al", "As", "Al", "As", "Al", "As", "Al", "As", "Al", "As", "Al", "As", "Al", "As", "Al", "As", "Al", "As", "Al", "As", "Al", "As", "Al", "As", "Al", "As", "Al", "As", "Al", "As", "Al", "As", "Al", "As", "Al", "As", "Al", "As", "Al", "As", "Al", "As", "Al", "As", "Al", "As", "Al", "As", "Al", "As", "Al", "As", "Al", "As", "Al", "As", "Al", "As", "Al", "As", "Al", "As", "Al", "As", "Al", "As", "Al", "As", "Al", "As", "As", "As", "As", "As", "As", "Al", "Al", "Al", "Al", "Al", "Al", "Al", "Al", "Al", "As", "As", "As", "Al", "As", "As", "As", "Al", "As", "Al", "As", "Al", "As", "As", "As", "Ni", "Zr", "Zr", "Zr", "Zr", "Zr", "Ga", "Ga", "Ga", "Ga", "Ga", "Zr", "Ga", "Ni", "Ni", "Ni", "Ni", "Ni", "Ni", "Ni", "Ni", "Ni", "Ni", "Ni", "Ni", "Zr", "Zr", "Zr", "Ga", "Ga", "Ga", "Ga", "Ga", "Zr", "Zr", "Ga", "Zr", "Ni", "Ni", "Ni", "Ni", "Ni", "Ni", "Ni", "Ni", "Ni", "Ni", "Ni", "Ni", "Zr", "Zr", "Zr", "Zr", "Zr", "Zr", "Ga", "Ga", "Ga", "Ga", "Ga", "Ga", "Ni", "Ni", "Ni", "Ni", "Ni", "Ni", "Ni", "Ni", "Ni", "Ni", "Ni", "Ni", "Zr", "Zr", "Zr", "Zr", "Zr", "Zr", "Ga", "Ga", "Ga", "Ga", "Ga", "Ga"], "cartesian_positions_angstrom": [[-6.476, -7.474, -16.793], [-1.863, -2.843, -16.509], [-7.789, -1.013, -16.411], [-5.492, -4.762, -16.567], [-3.604, -8.539, -16.395], [-6.871, 1.66, -16.408], [-2.868, -5.602, -16.504], [-4.387, 0.612, -16.044], [-4.767, -1.973, -16.371], [-6.297, 4.418, -15.953], [-0.593, -0.029, -16.282], [-8.764, -3.435, -16.114], [-8.961, 0.877, -15.303], [-4.766, -6.669, -15.262], [-2.763, -0.927, -15.062], [-6.583, -3.113, -15.118], [-5.204, 2.58, -14.86], [-10.533, -4.608, -14.938], [-6.178, -9.374, -15.073], [-7.849, -5.99, -15.131], [-8.173, 3.451, -14.494], [-6.156, -0.282, -14.411], [-3.669, -3.824, -14.598], [-9.815, -1.689, -14.473], [-4.001, -8.482, -13.708], [-5.843, -4.899, -13.678], [-3.944, 0.722, -13.476], [-0.334, 0.416, -13.634], [-9.992, -6.627, -13.392], [-8.32, -3.912, -13.519], [-8.208, 0.766, -13.135], [-8.022, -8.293, -12.993], [-5.942, -7.234, -13.129], [-2.118, -1.016, -12.819], [-3.875, -6.181, -12.67], [-6.274, 2.185, -12.387], [-10.53, -4.089, -12.371], [-7.852, -6.057, -12.353], [-5.885, -9.553, -12.295], [-8.078, -1.463, -12.296], [-6.087, -3.025, -12.262], [-1.548, -3.191, -12.134], [-4.293, -1.259, -12.214], [-7.873, 4.547, -11.92], [-6.043, 1.387, -10.054], [-4.031, -5.604, -10.181], [-1.959, -4.297, -10.016], [-8.024, -0.105, -10.135], [-5.976, -4.12, -10.021], [-10.077, -4.231, -9.952], [-4.053, -0.055, -10.042], [-2.019, 1.333, -9.914], [-7.987, -5.506, -9.951], [-8.011, 5.686, -9.743], [-5.994, 2.802, -8.043], [-2.022, -2.862, -8.01], [-6.016, -8.48, -8.013], [-10.062, -2.765, -7.999], [-6.007, -2.804, -7.983], [-4.033, -7.034, -8.125], [-8.028, -7.086, -8.069], [-8.024, -1.42, -8.043], [-4.002, -1.428, -8.017], [-8.018, 4.151, -7.918], [-4.014, 0.0, -6.021], [-6.021, -4.257, -6.021], [-8.028, -5.676, -6.021], [-6.021, 1.419, -6.021], [0.0, 0.0, -6.021], [-2.007, -4.257, -6.021], [-4.014, -5.676, -6.021], [-6.021, -9.934, -6.021], [-8.028, 0.0, -6.021], [-10.034, -4.257, -6.021], [-6.021, -8.514, -4.014], [-4.014, -1.419, -4.014], [-6.021, -2.838, -4.014], [-8.028, -7.095, -4.014], [-10.034, -2.838, -4.014], [-8.028, 4.257, -4.014], [-2.007, -2.838, -4.014], [-4.014, -7.095, -4.014], [-6.021, 2.838, -4.014], [-8.028, -1.419, -4.014], [-4.014, -5.676, -2.007], [-2.007, 1.419, -2.007], [-4.014, 0.0, -2.007], [-6.021, -4.257, -2.007], [-8.028, 0.0, -2.007], [-10.034, -4.257, -2.007], [0.0, 0.0, -2.007], [-2.007, -4.257, -2.007], [-8.028, -5.676, -2.007], [-6.021, 1.419, -2.007], [-2.007, -2.838, 0.0], [-4.014, -7.095, 0.0], [-6.021, -8.514, 0.0], [-4.014, -1.419, 0.0], [-6.021, 2.838, 0.0], [-8.028, -1.419, 0.0], [-10.034, -2.838, 0.0], [-8.028, 4.257, 0.0], [-6.021, -2.838, 0.0], [-8.028, -7.095, 0.0], [0.0, 0.0, 2.007], [-2.007, -4.257, 2.007], [-4.014, -5.676, 2.007], [-2.007, 1.419, 2.007], [-8.028, -5.676, 2.007], [-6.021, 1.419, 2.007], [-8.028, 0.0, 2.007], [-10.034, -4.257, 2.007], [-4.014, 0.0, 2.007], [-6.021, -4.257, 2.007], [-10.034, -2.838, 4.014], [-8.028, 4.257, 4.014], [-2.007, -2.838, 4.014], [-4.014, -7.095, 4.014], [-6.021, -2.838, 4.014], [-8.028, -7.095, 4.014], [-6.021, 2.838, 4.014], [-8.028, -1.419, 4.014], [-6.021, -8.514, 4.014], [-4.014, -1.419, 4.014], [-8.028, 0.0, 6.021], [-10.034, -4.257, 6.021], [0.0, 0.0, 6.021], [-2.007, -4.257, 6.021], [-4.014, 0.0, 6.021], [-6.021, -4.257, 6.021], [-8.028, -5.676, 6.021], [-6.021, 1.419, 6.021], [-4.014, -5.676, 6.021], [-2.007, 1.419, 6.021], [-7.982, 4.205, 7.968], [-4.015, -1.419, 8.002], [-4.028, -7.103, 8.053], [-8.007, -1.413, 8.034], [-8.073, -7.084, 8.075], [-1.992, -2.812, 7.98], [-6.019, -2.826, 7.979], [-10.039, -2.81, 8.006], [-6.05, -8.485, 8.046], [-6.0, 2.756, 8.138], [-4.148, 0.002, 9.986], [-8.031, 5.629, 9.924], [-7.901, 0.052, 10.001], [-4.003, -5.651, 10.028], [-1.951, -4.328, 9.897], [-2.053, 1.288, 9.982], [-6.048, -4.302, 9.932], [-8.118, -5.603, 10.065], [-10.13, -4.168, 10.057], [-5.994, 1.532, 10.339], [-4.047, -1.537, 11.842], [-2.009, -2.878, 11.805], [-7.876, 4.132, 11.86], [-10.292, -2.648, 12.02], [-8.035, -1.398, 12.03], [-6.02, -2.989, 11.986], [-8.111, -6.97, 12.106], [-5.436, -9.374, 12.239], [-3.763, -6.332, 12.39], [-6.979, -5.06, 12.832], [-5.939, 2.687, 13.262], [-11.824, -5.244, 13.796], [-5.98, -7.302, 13.925], [-9.883, 0.408, 14.201], [-8.12, -3.264, 14.182], [-2.915, 1.283, 14.115], [-0.947, -2.45, 14.068], [-6.934, -0.544, 14.15], [-8.963, -6.164, 14.384], [-5.274, -4.418, 14.373], [-3.897, -1.486, 14.457], [-11.014, -2.533, 14.516], [-5.149, 0.891, 14.998], [-7.502, 1.639, 15.08], [-8.066, -8.179, 15.561], [-1.559, -0.433, 15.303], [-7.014, 4.156, 15.549], [-3.348, -3.778, 15.667], [-7.1, -5.472, 15.797], [-6.022, -2.503, 15.748], [-9.98, -4.445, 15.842], [-4.182, -6.39, 15.838], [-4.97, -9.158, 15.678], [-9.197, -1.571, 15.836], [-3.092, 1.038, 16.899], [-1.245, -2.63, 16.822], [-7.023, -0.43, 16.907], [-6.114, -7.351, 17.118], [-6.01, 2.239, 16.996], [-12.054, -5.376, 17.057], [-8.018, -3.494, 17.171], [-2.181, -5.412, 17.201], [-9.117, -6.415, 17.318], [-5.156, -4.463, 17.3], [-4.088, -1.704, 17.319], [-3.061, -8.252, 17.364], [-3.042, -3.55, 18.757], [-8.792, -1.47, 18.438], [-7.126, -5.37, 18.77], [-5.303, -9.325, 18.496], [-7.469, 3.912, 18.255], [-4.998, 0.322, 18.638], [-9.785, -4.342, 18.79], [-7.92, -8.489, 18.438], [-2.074, -0.773, 18.65], [-8.22, 1.323, 18.546], [-6.171, -2.283, 18.493], [-4.171, -6.386, 18.797], [-6.161, -7.414, 20.185], [-3.934, -11.138, 19.99], [-6.087, 2.421, 19.924], [-4.151, -1.625, 20.268], [-1.987, -5.536, 20.141], [-7.949, -3.326, 20.236], [-1.105, -2.588, 20.058], [-7.026, -0.456, 19.912], [-5.109, -4.562, 20.207], [-3.163, -8.323, 20.198], [-8.986, -6.234, 20.268], [-3.053, 1.147, 20.052], [-4.035, -6.498, 21.54], [-10.056, -4.347, 21.545], [-8.253, -8.111, 21.765], [-1.865, -0.639, 21.442], [-7.912, 1.362, 21.45], [-5.846, -2.964, 21.882], [-7.226, 4.033, 21.751], [-5.233, 0.546, 21.408], [-3.215, -3.716, 21.582], [-9.414, -1.84, 21.789], [-7.039, -5.49, 21.772], [-5.047, -9.302, 21.695], [-3.222, 1.088, 22.945], [-1.242, -2.662, 23.043], [-7.051, -0.792, 22.791], [-4.918, -4.773, 23.308], [-3.207, -8.325, 23.368], [-9.283, -6.216, 23.212], [-1.994, -5.433, 23.029], [-7.933, -3.616, 23.146], [-6.251, -7.469, 23.246], [-4.252, -11.202, 23.143], [-6.191, 2.181, 23.103], [-4.194, -1.722, 23.261]]}, "structure_relaxed_in_r2scan": {"lattice_angstrom": [[-8.028, 5.676, 0.0], [-4.014, -11.353, 0.0], [-2.414, 5.863, 40.967]], "species": ["Ni", "Ni", "Ni", "Ni", "Ni", "Ni", "Ni", "Ni", "Ni", "Ni", "Ni", "Ni", "Ga", "Ga", "Ga", "Ga", "Ga", "Ga", "Zr", "Zr", "Zr", "Zr", "Zr", "Zr", "Ni", "Ni", "Ni", "Ni", "Ni", "Ni", "Ni", "Ni", "Ni", "Ni", "As", "Al", "Al", "As", "Al", "As", "Al", "Al", "As", "As", "As", "Al", "As", "Al", "As", "As", "Al", "As", "Al", "Al", "Al", "Al", "Al", "Al", "Al", "As", "As", "As", "As", "As", "Al", "As", "Al", "As", "Al", "As", "Al", "As", "Al", "As", "Al", "As", "Al", "As", "Al", "As", "Al", "As", "Al", "As", "Al", "As", "Al", "As", "Al", "As", "Al", "As", "Al", "As", "Al", "As", "Al", "As", "Al", "As", "Al", "As", "Al", "As", "Al", "As", "Al", "As", "Al", "As", "Al", "As", "Al", "As", "Al", "As", "Al", "As", "Al", "As", "Al", "As", "Al", "As", "Al", "As", "Al", "As", "Al", "As", "Al", "As", "Al", "As", "As", "As", "As", "As", "As", "Al", "Al", "Al", "Al", "Al", "Al", "Al", "Al", "Al", "As", "As", "As", "Al", "As", "As", "As", "Al", "As", "Al", "As", "Al", "As", "As", "As", "Ni", "Zr", "Zr", "Zr", "Zr", "Zr", "Ga", "Ga", "Ga", "Ga", "Ga", "Zr", "Ga", "Ni", "Ni", "Ni", "Ni", "Ni", "Ni", "Ni", "Ni", "Ni", "Ni", "Ni", "Ni", "Zr", "Zr", "Zr", "Ga", "Ga", "Ga", "Ga", "Ga", "Zr", "Zr", "Ga", "Zr", "Ni", "Ni", "Ni", "Ni", "Ni", "Ni", "Ni", "Ni", "Ni", "Ni", "Ni", "Ni", "Zr", "Zr", "Zr", "Zr", "Zr", "Zr", "Ga", "Ga", "Ga", "Ga", "Ga", "Ga", "Ni", "Ni", "Ni", "Ni", "Ni", "Ni", "Ni", "Ni", "Ni", "Ni", "Ni", "Ni", "Zr", "Zr", "Zr", "Zr", "Zr", "Zr", "Ga", "Ga", "Ga", "Ga", "Ga", "Ga"], "cartesian_positions_angstrom": [[-6.563, -7.45, -16.75], [-1.988, -2.842, -16.461], [-7.843, -0.991, -16.328], [-5.572, -4.756, -16.52], [-3.602, -8.563, -16.359], [-6.822, 1.642, -16.353], [-2.896, -5.529, -16.485], [-4.338, 0.652, -16.069], [-4.75, -1.969, -16.351], [-6.269, 4.424, -15.961], [-0.607, -0.002, -16.285], [-8.803, -3.419, -16.074], [-9.004, 0.908, -15.229], [-4.763, -6.646, -15.235], [-2.734, -0.878, -15.072], [-6.61, -3.064, -15.084], [-5.146, 2.599, -14.875], [-10.545, -4.613, -14.922], [-6.132, -9.327, -15.033], [-7.866, -5.933, -15.09], [-8.143, 3.474, -14.561], [-6.109, -0.241, -14.442], [-3.72, -3.756, -14.576], [-9.803, -1.678, -14.442], [-4.009, -8.456, -13.666], [-5.85, -4.873, -13.67], [-3.891, 0.73, -13.482], [-0.344, 0.428, -13.615], [-10.012, -6.669, -13.398], [-8.304, -3.9, -13.458], [-8.142, 0.743, -13.105], [-8.039, -8.299, -12.961], [-5.981, -7.206, -13.13], [-2.11, -1.06, -12.826], [-3.909, -6.185, -12.663], [-6.259, 2.16, -12.394], [-10.514, -4.055, -12.373], [-7.873, -6.054, -12.342], [-5.89, -9.509, -12.266], [-8.056, -1.466, -12.272], [-6.092, -3.014, -12.226], [-1.508, -3.238, -12.172], [-4.296, -1.282, -12.25], [-7.874, 4.51, -11.952], [-6.029, 1.385, -10.042], [-4.033, -5.619, -10.184], [-1.957, -4.305, -10.027], [-8.008, -0.1, -10.139], [-5.972, -4.134, -10.004], [-10.084, -4.242, -9.951], [-4.041, -0.062, -10.069], [-2.01, 1.318, -9.905], [-7.99, -5.506, -9.946], [-8.008, 5.659, -9.773], [-5.987, 2.801, -8.042], [-2.02, -2.866, -8.025], [-6.012, -8.485, -8.016], [-10.06, -2.772, -8.004], [-6.007, -2.801, -7.982], [-4.031, -7.036, -8.117], [-8.023, -7.088, -8.064], [-8.025, -1.416, -8.041], [-4.001, -1.424, -8.025], [-8.015, 4.148, -7.92], [-4.014, 0.0, -6.021], [-6.021, -4.257, -6.021], [-8.028, -5.676, -6.021], [-6.021, 1.419, -6.021], [0.0, 0.0, -6.021], [-2.007, -4.257, -6.021], [-4.014, -5.676, -6.021], [-6.021, -9.934, -6.021], [-8.028, 0.0, -6.021], [-10.034, -4.257, -6.021], [-6.021, -8.514, -4.014], [-4.014, -1.419, -4.014], [-6.021, -2.838, -4.014], [-8.028, -7.095, -4.014], [-10.034, -2.838, -4.014], [-8.028, 4.257, -4.014], [-2.007, -2.838, -4.014], [-4.014, -7.095, -4.014], [-6.021, 2.838, -4.014], [-8.028, -1.419, -4.014], [-4.014, -5.676, -2.007], [-2.007, 1.419, -2.007], [-4.014, 0.0, -2.007], [-6.021, -4.257, -2.007], [-8.028, 0.0, -2.007], [-10.034, -4.257, -2.007], [0.0, 0.0, -2.007], [-2.007, -4.257, -2.007], [-8.028, -5.676, -2.007], [-6.021, 1.419, -2.007], [-2.007, -2.838, 0.0], [-4.014, -7.095, 0.0], [-6.021, -8.514, 0.0], [-4.014, -1.419, 0.0], [-6.021, 2.838, 0.0], [-8.028, -1.419, 0.0], [-10.034, -2.838, 0.0], [-8.028, 4.257, 0.0], [-6.021, -2.838, 0.0], [-8.028, -7.095, 0.0], [0.0, 0.0, 2.007], [-2.007, -4.257, 2.007], [-4.014, -5.676, 2.007], [-2.007, 1.419, 2.007], [-8.028, -5.676, 2.007], [-6.021, 1.419, 2.007], [-8.028, 0.0, 2.007], [-10.034, -4.257, 2.007], [-4.014, 0.0, 2.007], [-6.021, -4.257, 2.007], [-10.034, -2.838, 4.014], [-8.028, 4.257, 4.014], [-2.007, -2.838, 4.014], [-4.014, -7.095, 4.014], [-6.021, -2.838, 4.014], [-8.028, -7.095, 4.014], [-6.021, 2.838, 4.014], [-8.028, -1.419, 4.014], [-6.021, -8.514, 4.014], [-4.014, -1.419, 4.014], [-8.028, 0.0, 6.021], [-10.034, -4.257, 6.021], [0.0, 0.0, 6.021], [-2.007, -4.257, 6.021], [-4.014, 0.0, 6.021], [-6.021, -4.257, 6.021], [-8.028, -5.676, 6.021], [-6.021, 1.419, 6.021], [-4.014, -5.676, 6.021], [-2.007, 1.419, 6.021], [-7.977, 4.23, 7.985], [-4.007, -1.418, 7.993], [-4.026, -7.094, 8.052], [-8.011, -1.407, 8.036], [-8.075, -7.078, 8.067], [-1.976, -2.809, 7.99], [-6.014, -2.813, 7.968], [-10.042, -2.813, 8.018], [-6.05, -8.477, 8.05], [-6.005, 2.762, 8.139], [-4.146, 0.004, 9.98], [-8.021, 5.645, 9.967], [-7.885, 0.045, 10.019], [-3.99, -5.63, 10.034], [-1.927, -4.323, 9.902], [-2.047, 1.291, 9.978], [-6.041, -4.301, 9.89], [-8.108, -5.589, 10.058], [-10.123, -4.147, 10.078], [-5.986, 1.545, 10.337], [-4.085, -1.56, 11.815], [-2.033, -2.885, 11.836], [-7.927, 4.14, 11.889], [-10.277, -2.602, 12.037], [-8.013, -1.415, 12.053], [-6.032, -3.051, 11.977], [-8.124, -6.941, 12.105], [-5.488, -9.397, 12.274], [-3.761, -6.294, 12.41], [-6.999, -5.08, 12.915], [-5.957, 2.694, 13.219], [-11.89, -5.28, 13.847], [-6.002, -7.334, 13.974], [-9.873, 0.395, 14.219], [-8.139, -3.282, 14.202], [-2.926, 1.242, 14.159], [-1.026, -2.507, 14.114], [-6.929, -0.567, 14.2], [-9.027, -6.132, 14.361], [-5.294, -4.412, 14.397], [-3.872, -1.516, 14.433], [-10.995, -2.578, 14.507], [-5.175, 0.906, 15.026], [-7.51, 1.626, 15.078], [-8.182, -8.193, 15.503], [-1.594, -0.465, 15.382], [-7.026, 4.091, 15.545], [-3.341, -3.776, 15.67], [-7.12, -5.543, 15.786], [-5.961, -2.387, 15.722], [-9.963, -4.434, 15.864], [-4.2, -6.397, 15.811], [-4.961, -9.198, 15.674], [-9.228, -1.603, 15.861], [-3.148, 1.102, 16.955], [-1.202, -2.65, 16.878], [-7.082, -0.414, 16.957], [-6.149, -7.383, 17.114], [-6.022, 2.214, 17.066], [-12.038, -5.406, 17.097], [-8.002, -3.496, 17.16], [-2.209, -5.437, 17.193], [-9.149, -6.43, 17.249], [-5.188, -4.44, 17.26], [-4.058, -1.65, 17.285], [-3.094, -8.258, 17.34], [-3.057, -3.526, 18.678], [-8.833, -1.542, 18.488], [-7.129, -5.515, 18.639], [-5.315, -9.324, 18.468], [-7.431, 3.886, 18.33], [-5.027, 0.336, 18.687], [-9.823, -4.39, 18.763], [-7.997, -8.394, 18.616], [-2.031, -0.739, 18.626], [-8.229, 1.302, 18.614], [-6.146, -2.248, 18.472], [-4.2, -6.361, 18.737], [-6.101, -7.412, 20.175], [-3.946, -11.113, 20.01], [-6.157, 2.307, 20.014], [-4.135, -1.63, 20.236], [-2.045, -5.515, 20.079], [-7.883, -3.434, 20.152], [-1.137, -2.584, 20.083], [-7.075, -0.533, 19.987], [-5.097, -4.549, 20.169], [-3.104, -8.314, 20.166], [-9.003, -6.321, 20.19], [-3.05, 1.147, 20.069], [-4.019, -6.505, 21.495], [-9.967, -4.345, 21.483], [-8.198, -8.186, 21.657], [-1.886, -0.622, 21.445], [-8.057, 1.265, 21.538], [-5.833, -2.959, 21.85], [-7.243, 4.015, 21.711], [-5.188, 0.462, 21.492], [-3.17, -3.698, 21.565], [-9.258, -1.772, 21.676], [-7.063, -5.498, 21.766], [-5.059, -9.29, 21.699], [-3.167, 1.106, 22.981], [-1.239, -2.617, 23.055], [-7.007, -0.812, 22.862], [-4.906, -4.762, 23.258], [-3.15, -8.306, 23.273], [-9.252, -6.263, 23.122], [-2.003, -5.429, 22.982], [-7.963, -3.604, 23.09], [-6.224, -7.469, 23.218], [-4.193, -11.199, 23.104], [-6.205, 2.172, 23.053], [-4.149, -1.692, 23.211]]}}, {"contact_face": "(110)", "contact_strains_percent": [-6.4, -6.4], "area_angstrom2": 45.6, "formula": "Al25As28Ga12Ni24Zr14", "electron_barrier_eV": 0.87, "hole_barrier_eV": 1.12, "interface_energy_J_per_m2": -0.02, "rough_electron_barriers_at_the_semiconductors_upper_and_lower_faces_from_the_field_in_its_middle_eV": [0.8, 0.94], "k_mesh": [4, 4, 1], "largest_force_eV_per_angstrom": 0.066, "relaxation_settled": true, "thickest_mixed_layer_angstrom": 0.1, "contact_atoms": 50, "contact_atoms_over_3.6_angstrom_from_the_semiconductors": 36, "structure_from_the_learned_potential": {"lattice_angstrom": [[4.014, 5.676, 0.0], [-4.014, 5.676, 0.0], [0.265, -5.667, 42.658]], "species": ["Ga", "Ga", "Ni", "Zr", "Zr", "Ni", "Ni", "Ni", "Ni", "Ni", "Ni", "Ga", "Ga", "Ni", "Zr", "Zr", "Zr", "As", "As", "As", "As", "Al", "Al", "Al", "Al", "As", "As", "Al", "As", "Al", "As", "Al", "As", "Al", "As", "Al", "As", "Al", "As", "Al", "As", "Al", "As", "Al", "As", "Al", "As", "Al", "As", "Al", "As", "Al", "As", "Al", "As", "As", "As", "Al", "Al", "Al", "Al", "As", "As", "Al", "Al", "As", "As", "As", "Al", "Zr", "As", "Ni", "Zr", "Zr", "Ga", "Ni", "Ga", "Ni", "Ni", "Ni", "Ni", "Ni", "Ni", "Zr", "Ga", "Zr", "Ga", "Ni", "Ni", "Zr", "Zr", "Ga", "Ga", "Ni", "Ni", "Ni", "Ni", "Zr", "Zr", "Ga", "Ga", "Ni", "Ni"], "cartesian_positions_angstrom": [[0.006, 4.16, -16.25], [0.005, 9.827, -16.43], [1.998, 8.375, -16.202], [-3.981, 6.952, -17.218], [-0.022, 6.915, -17.149], [2.013, 5.521, -16.059], [-1.99, 8.408, -16.176], [-2.006, 5.495, -16.042], [0.001, 2.254, -14.781], [0.006, 8.224, -14.614], [0.003, 11.178, -14.378], [2.053, 6.909, -14.101], [-2.043, 6.912, -14.112], [0.005, 5.786, -14.309], [1.882, 4.003, -13.813], [-1.873, 3.995, -13.818], [0.011, 7.445, -12.031], [0.006, 10.164, -12.189], [-0.002, 4.616, -12.055], [1.961, 7.163, -10.101], [-1.951, 7.166, -10.11], [0.006, 11.462, -10.095], [0.003, 5.646, -9.785], [1.948, 8.495, -8.054], [-1.947, 8.491, -8.056], [-0.001, 9.991, -8.081], [0.002, 4.14, -7.938], [0.0, 0.0, -6.021], [-2.007, 7.095, -6.021], [0.0, 5.676, -6.021], [2.007, 7.095, -6.021], [2.007, 2.838, -4.014], [0.0, 9.934, -4.014], [2.007, 8.514, -4.014], [0.0, 4.257, -4.014], [0.0, 0.0, -2.007], [-2.007, 7.095, -2.007], [0.0, 5.676, -2.007], [2.007, 7.095, -2.007], [-2.007, 8.514, 0.0], [0.0, 9.934, 0.0], [-2.007, 2.838, 0.0], [0.0, 4.257, 0.0], [0.0, 0.0, 2.007], [-2.007, 7.095, 2.007], [0.0, 5.676, 2.007], [2.007, 7.095, 2.007], [2.007, 2.838, 4.014], [0.0, 9.934, 4.014], [-2.007, 2.838, 4.014], [0.0, 4.257, 4.014], [0.0, 0.0, 6.021], [-2.007, 7.095, 6.021], [0.0, 5.676, 6.021], [2.007, 7.095, 6.021], [0.006, 9.938, 8.05], [-0.01, 4.259, 8.043], [-2.01, 8.533, 7.993], [2.005, 8.512, 8.022], [0.032, 11.383, 10.041], [-0.06, 5.632, 10.085], [-2.003, 7.124, 9.994], [1.978, 7.027, 10.026], [2.117, 8.456, 11.968], [-2.031, 8.577, 11.95], [0.072, 9.955, 12.065], [-0.004, 4.348, 12.163], [-1.85, 7.274, 13.95], [3.168, 5.034, 14.268], [-1.837, 4.511, 14.324], [2.155, 7.341, 14.315], [2.207, 3.336, 15.6], [-0.007, 7.105, 15.928], [0.403, 1.387, 15.998], [0.242, 4.232, 16.486], [2.219, 5.711, 16.617], [0.202, 9.882, 16.535], [-1.794, 2.75, 16.628], [-1.777, 5.365, 16.73], [0.289, 5.99, 18.24], [0.19, 2.473, 18.283], [-3.778, 5.603, 18.51], [0.309, 8.5, 18.534], [2.09, 4.146, 18.785], [2.268, 7.019, 18.956], [-1.546, 4.239, 18.964], [-1.757, 7.082, 18.397], [-1.765, 5.153, 21.684], [2.293, 5.727, 21.18], [-0.03, 7.037, 20.822], [0.566, 1.423, 20.828], [0.245, 9.91, 20.76], [0.306, 4.23, 21.094], [-1.694, 8.961, 21.715], [-1.75, 2.714, 21.211], [0.327, 8.503, 23.009], [0.244, 2.814, 23.109], [-1.782, 4.187, 24.175], [2.33, 4.241, 24.185], [-1.747, 7.058, 23.33], [2.292, 7.045, 23.265], [-3.788, 5.584, 23.001], [0.293, 5.619, 23.098]]}, "structure_relaxed_in_r2scan": {"lattice_angstrom": [[4.014, 5.676, 0.0], [-4.014, 5.676, 0.0], [0.27, -5.692, 42.642]], "species": ["Ga", "Ga", "Ni", "Zr", "Zr", "Ni", "Ni", "Ni", "Ni", "Ni", "Ni", "Ga", "Ga", "Ni", "Zr", "Zr", "Zr", "As", "As", "As", "As", "Al", "Al", "Al", "Al", "As", "As", "Al", "As", "Al", "As", "Al", "As", "Al", "As", "Al", "As", "Al", "As", "Al", "As", "Al", "As", "Al", "As", "Al", "As", "Al", "As", "Al", "As", "Al", "As", "Al", "As", "As", "As", "Al", "Al", "Al", "Al", "As", "As", "Al", "Al", "As", "As", "As", "Al", "Zr", "As", "Ni", "Zr", "Zr", "Ga", "Ni", "Ga", "Ni", "Ni", "Ni", "Ni", "Ni", "Ni", "Zr", "Ga", "Zr", "Ga", "Ni", "Ni", "Zr", "Zr", "Ga", "Ga", "Ni", "Ni", "Ni", "Ni", "Zr", "Zr", "Ga", "Ga", "Ni", "Ni"], "cartesian_positions_angstrom": [[0.01, 4.146, -16.228], [0.002, 9.796, -16.404], [1.998, 8.369, -16.186], [-3.993, 6.929, -17.252], [-0.008, 6.892, -17.172], [2.026, 5.508, -16.041], [-1.984, 8.4, -16.179], [-2.014, 5.47, -16.026], [0.007, 2.202, -14.81], [0.002, 8.224, -14.578], [0.007, 11.135, -14.317], [2.058, 6.898, -14.102], [-2.044, 6.9, -14.117], [0.005, 5.802, -14.324], [1.834, 3.975, -13.804], [-1.823, 3.967, -13.806], [0.011, 7.452, -12.035], [0.006, 10.108, -12.169], [0.003, 4.649, -12.032], [1.98, 7.178, -10.103], [-1.968, 7.181, -10.108], [0.007, 11.456, -10.097], [0.004, 5.69, -9.747], [1.952, 8.5, -8.055], [-1.946, 8.5, -8.056], [0.003, 9.992, -8.072], [0.003, 4.145, -7.928], [0.0, 0.0, -6.021], [-2.007, 7.095, -6.021], [0.0, 5.676, -6.021], [2.007, 7.095, -6.021], [2.007, 2.838, -4.014], [0.0, 9.934, -4.014], [2.007, 8.514, -4.014], [0.0, 4.257, -4.014], [0.0, 0.0, -2.007], [-2.007, 7.095, -2.007], [0.0, 5.676, -2.007], [2.007, 7.095, -2.007], [-2.007, 8.514, 0.0], [0.0, 9.934, 0.0], [-2.007, 2.838, 0.0], [0.0, 4.257, 0.0], [0.0, 0.0, 2.007], [-2.007, 7.095, 2.007], [0.0, 5.676, 2.007], [2.007, 7.095, 2.007], [2.007, 2.838, 4.014], [0.0, 9.934, 4.014], [-2.007, 2.838, 4.014], [0.0, 4.257, 4.014], [0.0, 0.0, 6.021], [-2.007, 7.095, 6.021], [0.0, 5.676, 6.021], [2.007, 7.095, 6.021], [0.008, 9.946, 8.046], [-0.008, 4.267, 8.039], [-2.008, 8.536, 8.0], [2.009, 8.512, 8.034], [0.033, 11.388, 10.049], [-0.054, 5.636, 10.092], [-1.998, 7.129, 9.984], [1.98, 7.038, 10.029], [2.116, 8.472, 11.974], [-2.032, 8.581, 11.95], [0.055, 9.962, 12.063], [-0.001, 4.352, 12.161], [-1.828, 7.274, 13.934], [3.129, 5.05, 14.256], [-1.862, 4.533, 14.331], [2.166, 7.349, 14.328], [2.208, 3.363, 15.602], [-0.025, 7.117, 15.946], [0.437, 1.383, 15.98], [0.256, 4.209, 16.532], [2.208, 5.728, 16.627], [0.195, 9.9, 16.508], [-1.786, 2.755, 16.633], [-1.765, 5.326, 16.736], [0.28, 5.983, 18.25], [0.188, 2.453, 18.277], [-3.767, 5.63, 18.468], [0.308, 8.473, 18.469], [2.104, 4.133, 18.787], [2.27, 7.009, 18.985], [-1.551, 4.222, 18.997], [-1.76, 7.074, 18.362], [-1.762, 5.16, 21.679], [2.295, 5.721, 21.196], [-0.018, 7.05, 20.781], [0.557, 1.425, 20.798], [0.246, 9.911, 20.746], [0.314, 4.223, 21.054], [-1.687, 8.967, 21.725], [-1.742, 2.72, 21.277], [0.325, 8.492, 23.022], [0.253, 2.814, 23.106], [-1.769, 4.17, 24.157], [2.317, 4.233, 24.186], [-1.743, 7.055, 23.255], [2.297, 7.025, 23.266], [-3.782, 5.555, 23.012], [0.296, 5.592, 23.075]]}}], "notes_on_the_results": {"notes": ["in cells 1 and 3 the two interfaces together are rich in the semiconductor's anions, as the search could choose among a face's endings and add atoms; a real contact with fewer to draw on could have another barrier", "a negative interface energy may mean that the two crystals gain by reacting, or may come from where a free chemical potential was put in its range. The barrier is that of the arrangements found, and another search could give a different one", "the search could add or remove atoms at the chemical potentials given, as if from a reservoir, and the interface energy includes what that gained; had the two crystals been their only source, with pure elements left over, the same cells would give 1.09 J/m², or less if those elements reacted in turn"]}, "run_times": ["structure search with the learned potential PET-MAD, 4 runs (103 to 248 atoms): 684 to 1,359 s each on 16 vCPUs (AMD EPYC).", "r²SCAN relaxation in our DFT code, 2 runs (103 to 144 atoms): 85 to 987 s each on 16 vCPUs (AMD EPYC, Intel Xeon).", "r²SCAN single point in our DFT code (144 atoms): 769 s on 16 vCPUs (AMD EPYC).", "r²SCAN relaxation in our DFT code (248 atoms): 417 s on 60 vCPUs (AMD EPYC).", "r²SCAN single point in our DFT code (248 atoms): 228 s on 60 vCPUs (AMD EPYC).", "r²SCAN single point in our DFT code (103 atoms): 175 s on 16 vCPUs (Intel Xeon)."]}